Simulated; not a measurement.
{"formula": "LaPdSn", "space_group": "P-62m", "property": "electric field gradients and quadrupole couplings", "method": {"name": "r²SCAN", "program": "dft", "known_error": "In our tests on 74 crystals, 83 quadrupole couplings of various elements lay typically 10% from the measured ones, and within 25% four times in five, though small ones can be far off."}, "notes": ["The gradients are for atoms at rest. Vzz is the tensor's principal value of largest size. A coupling is the size of eQVzz/h, for the isotope's tabulated quadrupole moment Q (Stone, IAEA, INDC(NDS)-0833, 2021). A site's number counts its element's sites in the structure's order.", "Spin–orbit coupling is left out, which can move the gradients at and beside Sn. In our tests it moved some heavy elements' by next to nothing, and Bi's in Bi₂Se₃ by over half."], "caution": "Some of these results are doubtful; see the notes after them.", "structure": {"cell": {"a": 7.7, "c": 4.212}, "sites": [["La", "3f", 0.4152, 0, 0], ["Pd", "1a", 0, 0, 0], ["Pd", "2d", "1/3", "2/3", 0.5], ["Sn", "3g", 0.7536, 0, 0.5]], "relaxed_in": "r²SCAN", "starting_structure": "a calculated one from the Materials Project"}, "values": {"sites": {"La": {"Vzz_1e21_V_per_m2": -3.2, "asymmetry": 0.97, "isotope": "139La", "quadrupole_coupling_size_MHz": 15.9, "highest_NQR_line_MHz": 3.07}, "Pd1": {"Vzz_1e21_V_per_m2": null}, "Pd2": {"Vzz_1e21_V_per_m2": null}, "Sn": {"Vzz_1e21_V_per_m2": 10.3, "asymmetry": 0.12}}}, "ground_state": {"method": "r²SCAN", "program": "dft", "energy_above_hull_meV_per_atom": 0, "magnetic_order": "none"}, "notes_on_the_results": {"notes": ["In 10²¹ V/m², Vzz comes out as +1.47 (asymmetry 0.00) at Pd1 and +15.2 (asymmetry 0.00) at Pd2. That isn't given as a value, since it's what is left of large parts that cancel, on which our codes have disagreed.", "At Sn, a coarser mesh of k-points may change the gradient by up to a quarter, or by 0.04 × 10²¹ V/m² where it is small.", "Where the asymmetry is near 1, Vzz's sign and axis say little."]}, "run_times": {"this_property": ["r²SCAN single point with electric field gradients (9 atoms, 2,299 k-points): 36 s on 16 vCPUs (AMD EPYC).", "r²SCAN single point with electric field gradients (9 atoms, 1,215 k-points): 36 s on 4 vCPUs (AMD EPYC).", "Together these used 12 vCPU-minutes."]}}